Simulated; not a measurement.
{"formula": "Ba3Au2Si4", "space_group": "C2/m", "property": "Bader charges", "method": {"name": "r²SCAN, with Bader's analysis of the density", "program": "our DFT code", "known_error": "In our tests on over 100 crystals, our DFT code's and VASP's mean charges of an element differed by 0.01 e in the median, and by about 0.3 e at most, in perchlorates, where our DFT code's match a calculation with all the electrons."}, "notes": ["Sites are numbered by element in the order of the structure's list, and are given only where an element's atoms differ by 0.05 e or more.", "A Bader charge is not an oxidation state: in a salt it's usually smaller, and in an alloy it also counts how the atoms share the space.", "Our own script averages the atoms' charges, and gives any maximum of the density on a bond between two like atoms of a non-metal or metalloid to those atoms.", "Electrons between the atoms, as in an electride, count as an atom's unless the density has a maximum there.", "The values leave out spin–orbit coupling."], "structure": {"cell": {"a": 12.559, "b": 4.255, "c": 9.011, "beta": 93.11}, "sites": [["Ba", "2a", 0, 0, 0], ["Ba", "4i", 0.3324, 0, 0.3328], ["Au", "4i", 0.3902, 0, 0.7212], ["Si", "4i", 0.051, 0, 0.3935], ["Si", "4i", 0.2779, 0, 0.9422]], "relaxed_in": "r²SCAN", "starting_structure": "a calculated one from the Alexandria database"}, "values": {"mean_charges_e": {"Ba": 1.28, "Au": -1.18, "Si": -0.37}, "charges_of_unlike_sites_e": {"Si1": -0.27, "Si2": -0.48}, "mean_basin_volumes_Å3": {"Ba": 27.5, "Au": 30.1, "Si": 24.4}}, "ground_state": {"method": "r²SCAN", "program": "our DFT code", "energy_above_hull_meV_per_atom": 43, "magnetic_order": "none"}, "run_times": {"this_property": ["Our DFT code, r²SCAN single point with Bader charges (9 atoms, 384 k-points): 11 s on 16 vCPUs (AMD EPYC)."]}}